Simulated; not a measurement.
{"formula": "NH4ZnBP2O8", "space_group": "P-1", "property": "elastic stiffness", "method": {"name": "r²SCAN, from the stresses under strains of about 1% with the atoms relaxed, at 0 K", "program": "dft", "known_error": "In our tests of r²SCAN on semiconductors and insulators without moments, the bulk modulus was typically 6% from the measured one (167 crystals), and the shear modulus 4%, mostly too high (57)."}, "notes": ["The constants are the independent ones, in Voigt's notation, with x along a and y in the plane of a and b.", "The first three moduli are a polycrystal's, as Hill's means of Reuss's and Voigt's bounds, and they give the sound speeds and the Debye temperature. The hydrostatic bulk modulus is a single crystal's, in the limit of zero pressure. The minimum conductivity is Cahill's estimate of what vibrations alone would carry in the same solid fully disordered, at high temperature, and isn't the crystal's.", "An elastically stable crystal can still have unstable vibrations.", "The remaining notes are on the crystal's structure and ground state.", "The gap in r²SCAN is typically 20 to 30% too narrow, by our tests."], "caution": "Some of these results are doubtful; see the notes after them.", "values": {"bulk_modulus_GPa": 45.5, "shear_modulus_GPa": 21.4, "young_modulus_GPa": 55.4, "poisson_ratio": 0.3, "elastically_stable": true, "elastic_constants_GPa": {"C11": 89.7, "C12": 24.3, "C13": 29.6, "C22": 70.9, "C23": 43.2, "C33": 67.1, "C44": 27.0, "C55": 44.0, "C66": 11.7, "C14": 0.3, "C15": -7.8, "C16": 9.0, "C24": -4.0, "C25": 2.1, "C26": 0.6, "C34": -5.1, "C35": -7.1, "C36": 4.0, "C45": -8.6, "C46": 3.1, "C56": -5.9}, "density_g_per_cm3": 2.68, "hydrostatic_bulk_modulus_GPa": 44.1, "bulk_modulus_bounds_GPa": [44.1, 46.9], "shear_modulus_bounds_GPa": [17.5, 25.2], "universal_anisotropy_index": 2.3, "bulk_over_shear_modulus": 2.13, "young_moduli_along_x_y_z_GPa": [71.0, 41.3, 36.0], "linear_compressibilities_along_x_y_z_per_TPa": [7.68, 6.68, 8.29], "longitudinal_sound_speed_km_per_s": 5.26, "transverse_sound_speed_km_per_s": 2.82, "mean_sound_speed_km_per_s": 3.15, "debye_temperature_K": 431, "minimum_lattice_thermal_conductivity_W_per_m_K": 1.3}, "measured": ["Measured: density 2.687 g/cm³ (triclinic, X-ray density)."], "structure": {"cell": {"a": 7.424, "b": 7.671, "c": 7.788, "alpha": 61.31, "beta": 77.01, "gamma": 64.89}, "sites": [["N", "2i", 0.2332, 0.3847, 0.2566], ["H", "2i", 0.1043, 0.5047, 0.2644], ["H", "2i", 0.2281, 0.3497, 0.1463], ["H", "2i", 0.2516, 0.248, 0.3861], ["H", "2i", 0.3506, 0.4342, 0.2301], ["Zn", "2i", 0.3076, 0.7479, 0.5458], ["B", "2i", 0.1962, 0.0826, 0.9992], ["P", "2i", 0.0382, 0.089, 0.7004], ["P", "2i", 0.4732, 0.2724, 0.8338], ["O", "2i", 0.0545, 0.084, 0.1661], ["O", "2i", 0.0818, 0.1748, 0.825], ["O", "2i", 0.1099, 0.7164, 0.4498], ["O", "2i", 0.2277, 0.9889, 0.6034], ["O", "2i", 0.2907, 0.2293, 0.9701], ["O", "2i", 0.3396, 0.8678, 0.0353], ["O", "2i", 0.4407, 0.5024, 0.7791], ["O", "2i", 0.4919, 0.2208, 0.6652]], "relaxed_in": "r²SCAN", "starting_structure": "a calculated one from the Materials Project"}, "ground_state": {"method": "r²SCAN", "program": "dft", "energy_above_hull_meV_per_atom": 0, "magnetic_order": "none"}, "notes_on_the_results": {"notes": ["The crystal is so anisotropic that its polycrystal's shear modulus, and what follows from that, is only a rough guide."]}, "run_times": {"this_property": ["r²SCAN relaxation in a fixed cell for the elastic constants, 13 runs (34 atoms, 4×4×4 k-mesh): from 7 s (1 step) to 43 s (6 steps) on 16 vCPUs, summing to 6.8 min."]}}